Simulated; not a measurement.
{"formula": "Ni5Pt2Cu2", "space_group": "C2/m", "property": "magnetocrystalline anisotropy and orbital moments", "method": {"name": "r²SCAN with spin–orbit coupling, in the projected form, by second variation, summed by tetrahedra, without the spins' canting", "program": "dft", "known_error": "On 20 ferromagnetic metals in our tests, given their measured structures and orders, it had the measured easy direction for 16 and the anisotropy constant within a factor of two for 10, but another order can reverse its sign. r²SCAN has no unique form for spins that can tilt. On 60 random magnets with small cells, in the DFT code but with smearing, older PAW data and coarser k-meshes, the spin–orbit part in its multicollinear form, which we trust less, differed from the projected form's by a median of 21%, and had the other sign for 6."}, "notes": ["The anisotropy field is 2K/M, the magnetic hardness is √(K/μ₀M²), and the bound on the energy product is for a coercivity as large as that field.", "With so heavy an element, second variation can be a third off a self-consistent result.", "The anisotropy is for 0 K, and includes the dipolar energy. We haven't tested the orbital moments against measurements.", "An element's sites are numbered as they come in the structure.", "The remaining notes are on the crystal's structure and ground state.", "r²SCAN can give a metal moments that are too large, or that the real one lacks, and can choose the wrong order."], "values": {"anisotropy_constant_MJ_per_m3": 1.04, "anisotropy_energy_meV_per_magnetic_atom": 0.14, "easy_axis": "[−0.17 0 1]", "hard_axis": "b", "direction_is_clear_of_the_k_point_error": true, "anisotropy_field_T": 5.6, "magnetic_hardness_parameter": 2.47, "bound_on_the_energy_product_kJ_per_m3": 43, "spin_magnetisation_T": 0.46, "orbital_moments_μB": {"spins along [−0.17 0 1]": {"Ni1": 0.075, "Ni2": 0.045, "Ni3": 0.019, "Pt": 0.094, "Cu": -0.005}, "spins along [0.93 0 1]": {"Ni1": 0.033, "Ni2": 0.027, "Ni3": 0.042, "Pt": 0.1, "Cu": -0.003}}}, "structure": {"cell": {"a": 10.861, "b": 3.619, "c": 5.745, "beta": 107.93}, "sites": [["Ni", "2a", 0, 0, 0], ["Ni", "4i", 0.2179, 0, 0.3177], ["Ni", "4i", 0.3354, 0, 1.0001], ["Pt", "4i", 0.1168, 0, 0.6717], ["Cu", "4i", 0.4411, 0, 0.6749]], "relaxed_in": "r²SCAN", "starting_structure": "a calculated one from the Alexandria database"}, "ground_state": {"method": "r²SCAN", "program": "dft", "energy_above_hull_meV_per_atom": 55, "magnetic_order": "ferromagnetic"}, "notes_on_the_results": {"notes": ["Spin–orbit coupling is added to the collinear state by second variation. In r²SCAN the spin moments within atomic spheres are Ni1 0.78, Ni2 0.84, Ni3 0.80, Pt 0.27 μB.", "The easiest direction is [−0.17 0 1]. Spins along [0.93 0 1] cost 0.140 meV per magnetic atom more, and along b, the hardest, 0.412. The barrier between the first two is K = 1.04 MJ/m³, to within about 0.26 from the k-points and how they are summed.", "In meV per magnetic atom, the energy along [0.93 0 1] less that along [−0.17 0 1] is made of +0.068 from spin–orbit coupling in second variation with smearing, +0.071 from removing the smearing and +0.000 from the dipolar fields between the atoms (without a sample's shape). Half the change in each element's spin–orbit energy is Ni +0.033, Pt +0.133, Cu −0.021. That splits what two elements cause together equally between them, and would add up to the first part if second order were exact. Here the shares add up to +0.145, which is far from it, so they are at best a rough guide to which element causes the anisotropy.", "Orbital moments are means over a site's atoms, projected on orthogonalised (Löwdin) atomic orbitals, in second variation, and positive where parallel to the atom's spin.", "The dipolar part is summed over the spin density of the run without spin–orbit coupling. It leaves out each atom's field on itself, taking an atom to be all the points that lie nearest to it.", "In its projected form, r²SCAN sees the spin density only along the direction that is being tested, so a tilt of the spins away from that direction has no exchange field. Symmetry lets the spins cant when they lie along some of these directions. The projected form leaves out the energy of that canting, which can exceed the whole anisotropy, and reverse its sign.", "The finest k-mesh has 11,340 points. The directions' energies are summed on it by tetrahedra, which have no smearing but converge more slowly with the k-mesh. The density, the spin and orbital moments and the elements' shares have a Gaussian smearing of 0.1 eV. The PAW data and the cutoff, of 627 eV, are the defaults of the DFT code."]}, "run_times": {"this_property": ["r²SCAN single point (9 atoms, 420 k-points, spin-polarised): 75 s on 8 vCPUs (Intel Xeon).", "NumPy and SciPy, dipolar sum over the spin density: 7 s on 8 vCPUs (Intel Xeon).", "r²SCAN single point with force-theorem magnetic anisotropy, continued from the converged state, 2 runs (9 atoms, 420 k-points, spin-polarised): 11 min (3,360-point k-mesh for the non-self-consistent bands) and 29 min (11,340-point k-mesh for the non-self-consistent bands) on 8 vCPUs (Intel Xeon).", "Together these used 5.5 vCPU-hours."]}}